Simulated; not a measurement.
{"formula": "Ru2Si3", "space_group": "Pbcn", "property": "relaxed structure and ground state", "method": {"name": "r²SCAN+D3", "program": "dft", "in_general": "The crystal is relaxed with density functional theory in a plane-wave PAW code, using r²SCAN+D3, with spin. That is r²SCAN, a meta-GGA functional, with the D3(BJ) correction for dispersion forces. DFT starts from a learned potential's guess (PET-MAD or PET-OMat) where that lies near the starting structure, and from the starting structure too where the guess goes far. A few collinear magnetic orders are tried wherever a moment survives, and the relaxation keeps the starting symmetry unless such an order lowers it. All this is at 0 K, for perfectly ordered crystals, without zero-point energy, spin–orbit coupling or a Hubbard U. D3 adds an attraction between pairs of atoms, whose strength goes by their elements and their numbers of neighbours. It is used with Becke–Johnson damping and without its three-body term. D4 has one, but its pair terms differ too, since they depend on charges and have other fitted numbers. In the binding between layers, chains or molecules, that difference outweighed the triples in about half of 38 crystals that we compared. For some elements the pairs' strength can change abruptly with the number of neighbours, which put steps of up to 75 meV per atom in the energies of their measured crystals as we scaled the cells. Such steps turned up with Cr, Mn, Fe, Co, Ni, Ge, Mo, Tc, Ru, Pd, In, Sn, W, Re, Tl and Pb, though seldom with some of them."}, "notes": ["The dispersion term of r²SCAN+D3 can change abruptly with an atom's number of neighbours. As we scaled measured crystals' cells, this put steps of up to 7 meV per atom in the energies of some with Ru. We didn't check this crystal or its elements' references for such a step. One could make its cell and energy wrong."], "structure": {"cell": {"a": 11.028, "b": 8.913, "c": 5.512}, "sites": [["Ru", "4c", 0, 0.0403, 0.25], ["Ru", "4c", 0, 0.576, 0.25], ["Ru", "8d", 0.2458, 0.1876, 0.2367], ["Si", "8d", 0.0737, 0.2062, 0.9426], ["Si", "8d", 0.1325, 0.3966, 0.3954], ["Si", "8d", 0.1795, 0.0629, 0.5867]], "relaxed_in": "r²SCAN+D3", "starting_structure": "a calculated one from the Materials Project", "before_relaxation": {"space_group": "Pbcn", "cell": {"a": 11.091, "b": 8.951, "c": 5.543}, "sites": [["Ru", "4c", 0, 0.0399, 0.25], ["Ru", "4c", 0, 0.5762, 0.25], ["Ru", "8d", 0.2456, 0.1878, 0.2369], ["Si", "8d", 0.0741, 0.2056, 0.9418], ["Si", "8d", 0.1321, 0.3962, 0.3963], ["Si", "8d", 0.1797, 0.0628, 0.5868]]}}, "values": {"volume_Å3_per_atom": 13.54, "density_g_per_cm3": 7.02, "formation_energy_eV_per_atom": -0.66, "band_gap_eV": 0.66, "least_direct_gap_eV": 0.66, "magnetic_order": "none"}, "notes_on_the_results": {"notes": ["Relaxed Ru₂Si₃: space group Pbcn, 40 atoms in the primitive cell, 13.54 Å³ per atom, 7.02 g/cm³", "Neighbours: Ru1 has 8 Si at 2.36 to 2.72 Å and 4 Ru (2 at 2.85 and 2 at 3.01 Å). Ru2 has 6 Si (2 at 2.31, 2 at 2.36 and 2 at 2.45 Å) and 4 Ru (2 at 2.98 and 2 at 3.07 Å). Ru3 has 7 Si at 2.34 to 2.51 Å and 4 Ru (2 at 2.97, 1 at 2.98 and 1 at 3.01 Å). Si1 has 5 Ru at 2.36 to 2.57 Å and 3 Si (1 at 2.62, 1 at 2.67 and 1 at 2.78 Å). Si2 has 4 Ru at 2.31 to 2.45 Å and 2 Si at 2.71 and 2.76 Å. Si3 has 5 Ru at 2.34 to 2.72 Å and 4 Si at 2.62 to 2.78 Å.", "Formation energy: −0.660 eV per atom, from hcp Ru (space group P6_3/mmc) and Si (space group Fd-3m).", "Magnetism: no moments survive from a start with parallel spins.", "Band gap (r²SCAN+D3): 0.66 eV, direct, at Γ."]}, "run_times": {"this_calculation": ["The learned potential PET-MAD, first guess at the structure, which DFT may not use (40 atoms): 13 s on 4 vCPUs (AMD EPYC).", "r²SCAN+D3 single point (40 atoms, 16 k-points, spin-polarised): 2.7 min on 4 vCPUs (Intel Xeon).", "r²SCAN+D3 single point, 2 runs (40 atoms): 22 s (90 k-points) and 27 s (96 k-points) on 16 vCPUs (AMD EPYC).", "r²SCAN+D3 relaxation (40 atoms, 32 k-points, 6 steps): 21 s on 16 vCPUs (AMD EPYC).", "r²SCAN+D3 single point with band energies, 2 runs (40 atoms, 54 k-points): 28 s (bands at 4 k-points) and 33 s (bands at 69 k-points) on 16 vCPUs.", "s-dftd3, D3 dispersion energies at several volumes (40 atoms): 2 s on 4 vCPUs (AMD EPYC).", "Together these used 47 vCPU-minutes."]}}